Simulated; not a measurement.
{"formula": "BaPbAl4O8", "space_group": "Imm2", "property": "refractive index and optical absorption", "method": {"name": "r²SCAN by independent particles, moved to HSE06's gap, without excitons, local fields, phonons or spin–orbit coupling", "program": "dft", "known_error": "In our tests on 54 crystals with direct gaps over 1.2 eV, it missed the refractive index measured below the gap by 3% on average, while Abbe numbers were about a quarter too high, and absorption near the edge was often only half the measured."}, "notes": ["The onsets share the error of HSE06's gap. In our tests on 56 compounds of Tl, Pb or Bi, HSE06 without spin–orbit coupling missed the measured gap by 0.5 eV on average, and was usually too wide.", "Coordinates of k are in the reciprocal axes of the conventional cell.", "The remaining notes are on the crystal's structure and ground state.", "The gap in r²SCAN is typically 20 to 30% too narrow, by our tests.", "With spin–orbit coupling a gap in r²SCAN is usually too narrow, so it needn't be nearer the real one than the gap without."], "caution": "Some of these results are doubtful; see the notes after them.", "values": {"refractive_index_at_long_wavelengths": 1.79, "electronic_permittivity": 3.22, "refractive_index_at_589_nm": 1.82, "refractive_index_at_589_nm_by_polarisation": {"along a": 1.82, "along b": 1.82, "along c": 1.83}, "birefringence_at_long_wavelengths": 0.01, "birefringence_at_589_nm": 0.012, "abbe_number": 38, "onset_of_direct_absorption_at_1_per_μm_eV": 5.74, "onset_above_band_gap_eV": 0.07, "onset_of_direct_absorption_at_10_per_μm_eV": 5.82, "direct_absorption_at_589_nm_per_μm": 0, "efficiency_of_an_ideal_solar_cell_0.5_μm_thick_by_direct_absorption_percent": 0.0}, "structure": {"cell": {"a": 8.387, "b": 9.204, "c": 5.088}, "sites": [["Ba", "2a", 0, 0, 0], ["Pb", "2b", 0, 0.5, 0.4438], ["Al", "8e", 0.2031, 0.335, 0.9668], ["O", "4c", 0.211, 0, 0.5719], ["O", "4d", 0, 0.3342, 0.0495], ["O", "8e", 0.2229, 0.3204, 0.6243]], "relaxed_in": "r²SCAN", "starting_structure": "a calculated one, made by putting other elements into a structure from the Materials Project or the Crystallography Open Database and relaxing it with the learned potential PET-OMat"}, "ground_state": {"method": "r²SCAN", "program": "dft", "energy_above_hull_meV_per_atom": 17, "magnetic_order": "none"}, "notes_on_the_results": {"notes": ["Every transition is moved up by 0.79 eV, which makes the least direct gap 5.74 eV, as in HSE06. The band gap in HSE06 is 5.67 eV, and without phonons nothing is absorbed between the two.", "The transition across r²SCAN's least direct gap, at the zone-boundary point k = (0.5, 0.5, 0), is allowed: its Kane energy 2|p|²/m is 1.09 eV, as a mean over polarisations (1.9 along a, 1.4 along b and 0.00 along c).", "The polarisations' onsets lie close together: their spread, from where one reaches 1 per μm to where all do, is 0.04 eV.", "Up to 13 eV, the mean ε₂, smoothed by 0.1 eV, has peaks of 2.9 at 6.0 eV, 3.3 at 6.7 eV, 4.6 at 7.3 eV and 2.7 at 9.4 eV.", "Spin–orbit coupling, which is left out, narrows the least direct gap by 0.55 eV, and may move the onsets by as much."]}, "run_times": {"this_property": ["HSE06 single point with band energies (14 atoms, 32 k-points, bands at 3 k-points): 14 s on 16 vCPUs (Intel Xeon).", "r²SCAN single point with independent-particle optics (14 atoms, 96 k-points, 48-point k-mesh for the optics, 90 bands, k·p interpolation between the k-points): 66 s on 4 vCPUs (Intel Xeon).", "r²SCAN single point with independent-particle optics (14 atoms, 96 k-points, 1 k-point for the optics, 32 empty bands): 12 s on 4 vCPUs (AMD EPYC).", "Together these used 8.9 vCPU-minutes."]}}